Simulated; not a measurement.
{"formula": "LaCrO3", "space_group": "R-3c", "property": "dielectric response", "method": {"name": "r²SCAN+U (U = 1 eV on Cr) finite displacements for the vibrations and the Born charges, by forces and Berry phases, and HSE06 perturbation theory for the electronic permittivity, at 0 K, in its magnetic order", "program": "dft", "known_error": "In our tests of this method on magnetic insulators in which HSE06 gave a value, most of them with a U, the electronic permittivity was typically 5% from the measured one (12 crystals, whose mean errors reached 10%), and the static one typically 7% (15, many measured at room temperature, whose mean errors reached 21%)."}, "notes": ["Perturbation theory here doesn't take r²SCAN with spin, so the electronic permittivity is HSE06's, on the same structure.", "The indices and the reflectance, at normal incidence, hold well below the gap and above the vibrations, and the polarisability is by Clausius and Mossotti's relation. A single permittivity is a mean over directions, and the single index and the reflectance follow from the mean electronic permittivity. The principal indices are listed lowest first, and the birefringence is their spread.", "Tensors have x along a and y in the plane of a and b, and a Born tensor is that of the atom at its site's listed position, with a row for each direction of the field.", "The listed frequencies are harmonic, at Γ and transverse, with each degenerate set given once. Stability away from Γ wasn't calculated.", "The remaining notes are on the crystal's structure and ground state.", "In our tests on oxides, the gap in r²SCAN with a U missed measured ones by 0.5 eV on average, and was about as often too wide as too narrow.", "r²SCAN+U can choose the wrong magnetic order, or give one to a crystal that really has none."], "structure": {"cell": {"a": 5.534, "c": 13.298}, "sites": [["La", "6a", 0, 0, 0.25], ["Cr", "6b", 0, 0, 0], ["O", "18e", 0.438, 0, 0.25]], "relaxed_in": "r²SCAN+U (U = 1 eV on Cr)", "starting_structure": "a calculated one from the Materials Project"}, "values": {"static_permittivity": 24.6, "electronic_permittivity": 4.95, "ionic_permittivity": 19.6, "refractive_index": 2.23, "principal_refractive_indices": [2.196, 2.239, 2.239], "birefringence": 0.043, "reflectance_below_the_gap": 0.144, "electronic_polarisability_Å3_per_formula_unit": 7.98, "static_permittivity_tensor": [[21.2, 0, 0], [0, 21.2, 0], [0, 0, 31.4]], "electronic_permittivity_tensor": [[5.01, 0, 0], [0, 5.01, 0], [0, 0, 4.82]], "born_charges_e": [{"site": "La", "mean": 4.35, "tensor": [[4.5, 0, 0], [0, 4.5, 0], [0, 0, 4.06]]}, {"site": "Cr", "mean": 3.5, "tensor": [[3.58, -0.05, 0], [0.05, 3.58, 0], [0, 0, 3.34]]}, {"site": "O", "mean": -2.62, "tensor": [[-2.34, 0, 0], [0, -3.05, -0.68], [0, -0.7, -2.46]]}], "infrared_active_frequencies_cm-1": [125, 167, 272, 344, 375, 396, 552, 574], "permittivity_that_each_adds": [7.2, 6.41, 0.0, 0.97, 0.51, 2.91, 0.69, 0.94], "other_optical_frequencies_cm-1": [45, 116, 168, 279, 370, 377, 406, 427, 595, 744], "highest_polar_longitudinal_frequency_cm-1": 726}, "ground_state": {"method": "r²SCAN+U", "program": "dft", "energy_above_hull_meV_per_atom": 0, "magnetic_order": "antiferromagnetic"}, "notes_on_the_results": {"notes": ["Of the 19.6 that the ions add to the mean permittivity, 7.20 comes from the vibration at 125 cm⁻¹ (kinetic energy 41% La, 39% O and 20% Cr), 6.41 from that at 167 cm⁻¹ (38% La, 36% O and 26% Cr) and 2.91 from that at 396 cm⁻¹ (57% O and 43% Cr). The polar vibrations' mean frequency, weighted by what each adds and taken over inverse squares, is 164 cm⁻¹.", "The lowest optical vibration's kinetic energy is 81% O and 19% La, and the highest one's 100% O.", "The structure's symmetry forbids piezoelectricity.", "For comparison, the crystal was relaxed again and calculated wholly in PBEsol, with a U of 2.8 eV on Cr. Its volume there is 1.8% smaller. That gives a mean electronic permittivity of 6.02 and a static one of 26.3, with the lowest vibration at 30 cm⁻¹. That relaxation, and any run in PBEsol with phonons or Berry phases, count in this record's times, but not in its values."]}, "run_times": {"this_property": ["r²SCAN+U finite-difference Γ-point phonons with their ground state (10 atoms, 5×5×5 k-mesh, spin-polarised): 2.4 min on 16 vCPUs (AMD EPYC).", "r²SCAN+U single point with Berry-phase polarisation (10 atoms, 6×6×6 k-mesh, spin-polarised): 36 s on 4 vCPUs (AMD EPYC).", "r²SCAN+U single point with Berry-phase polarisation, 5 runs (10 atoms, 6×6×6 k-mesh, spin-polarised): 49 to 59 s each on 16 vCPUs (AMD EPYC), summing to 4.4 min.", "HSE06 single point (10 atoms, 50 k-points, spin-polarised): 21 s on 16 vCPUs (AMD EPYC).", "HSE06 DFPT permittivity and Born charges with their ground state (10 atoms, 50 k-points, spin-polarised): 6.7 min on 16 vCPUs (AMD EPYC).", "PBEsol+U single point, 2 runs (10 atoms, spin-polarised): 7 s (80 k-points) and 12 s (7×7×7 k-mesh) on 4 vCPUs (AMD EPYC).", "PBEsol+U relaxation (10 atoms, 80 k-points, spin-polarised, 6 steps): 10 s on 4 vCPUs (AMD EPYC).", "PBEsol+U single point with band energies (10 atoms, 7×7×7 k-mesh, bands at 92 k-points, spin-polarised): 13 s on 16 vCPUs (AMD EPYC).", "PBEsol+U single point with band energies (10 atoms, 7×7×7 k-mesh, bands at 22 k-points, spin-polarised): 14 s on 4 vCPUs (AMD EPYC).", "PBEsol+U DFPT Γ-point phonons, permittivity and Born charges with their ground state (10 atoms, 5×5×5 k-mesh, spin-polarised): 2.0 min on 16 vCPUs (AMD EPYC).", "Together these used 4.3 vCPU-hours."]}}